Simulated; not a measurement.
{"formula": "C11H15N3O4S", "space_group": "P-1", "property": "electric field gradients and quadrupole couplings", "method": {"name": "r²SCAN+rVV10", "program": "dft", "known_error": "In our tests on 74 crystals, 83 quadrupole couplings of various elements lay typically 10% from the measured ones, and within 25% four times in five, though small ones can be far off."}, "notes": ["The gradients are for atoms at rest. Vzz is the tensor's principal value of largest size. A coupling is the size of eQVzz/h, for the isotope's tabulated quadrupole moment Q (Stone, IAEA, INDC(NDS)-0833, 2021). A site's number counts its element's sites in the structure's order.", "Our tests had no ²H, and no ¹⁴N in a molecule. Where water or a CH₃, NH₃ or NH₄ group turns, a measured coupling is an average, and can be far smaller.", "The remaining notes are on the crystal's structure and ground state.", "In a crystal of molecules, the gap in r²SCAN+rVV10 was typically 35 to 45% narrower than by G₀W₀ in our tests."], "caution": "Some of these results are doubtful; see the notes after them.", "structure": {"cell": {"a": 6.043, "b": 10.142, "c": 11.544, "alpha": 113.57, "beta": 101.02, "gamma": 92.12}, "sites": [["C", "2i", 0.0346, 0.1122, 0.4308], ["C", "2i", 0.0053, 0.6193, 0.1924], ["C", "2i", 0.0984, 0.6375, 0.9252], ["C", "2i", 0.1591, 0.4978, 0.885], ["C", "2i", 0.125, 0.3373, 0.1085], ["C", "2i", 0.1351, 0.9884, 0.6918], ["C", "2i", 0.2266, 0.5928, 0.2269], ["C", "2i", 0.2658, 0.8942, 0.8501], ["C", "2i", 0.2896, 0.4538, 0.1853], ["C", "2i", 0.3746, 0.6751, 0.5839], ["C", "2i", 0.4555, 0.8345, 0.6718], ["H", "2i", -0.0376, 0.7288, 0.2247], ["H", "2i", 0.045, 0.8392, 0.4871], ["H", "2i", 0.0461, 0.0486, 0.7666], ["H", "2i", 0.1178, 0.1994, 0.4155], ["H", "2i", 0.1654, 0.052, 0.4573], ["H", "2i", 0.1362, 0.953, 0.8962], ["H", "2i", 0.1725, 0.2286, 0.0737], ["H", "2i", 0.2273, 0.6612, 0.507], ["H", "2i", 0.2386, 0.0661, 0.6741], ["H", "2i", 0.332, 0.4793, 0.9141], ["H", "2i", 0.3286, 0.6166, 0.6389], ["H", "2i", 0.389, 0.1541, 0.2573], ["H", "2i", 0.4639, 0.4367, 0.2118], ["H", "2i", 0.5115, 0.6259, 0.5389], ["H", "2i", 0.4912, 0.8947, 0.616], ["O", "2i", 0.1993, 0.9076, 0.0895], ["O", "2i", 0.3433, 0.837, 0.3517], ["O", "2i", 0.4032, 0.3109, 0.6651], ["O", "2i", 0.4987, 0.7445, 0.08], ["N", "2i", 0.2893, 0.9078, 0.7443], ["N", "2i", 0.3903, 0.815, 0.8972], ["N", "2i", 0.4013, 0.7149, 0.31], ["S", "2i", 0.3106, 0.7897, 0.0133]], "relaxed_in": "r²SCAN+rVV10", "starting_structure": "a measured one from the Crystallography Open Database"}, "values": {"sites": {"C1": {"Vzz_1e21_V_per_m2": 0.81, "asymmetry": 0.42}, "C2": {"Vzz_1e21_V_per_m2": 3.36, "asymmetry": 0.24}, "C3": {"Vzz_1e21_V_per_m2": -2.33, "asymmetry": 0.84}, "C4": {"Vzz_1e21_V_per_m2": 3.12, "asymmetry": 0.22}, "C5": {"Vzz_1e21_V_per_m2": 3.11, "asymmetry": 0.22}, "C6": {"Vzz_1e21_V_per_m2": 3.62, "asymmetry": 0.28}, "C7": {"Vzz_1e21_V_per_m2": -3.11, "asymmetry": 0.58}, "C8": {"Vzz_1e21_V_per_m2": 3.32, "asymmetry": 0.56}, "C9": {"Vzz_1e21_V_per_m2": 3.38, "asymmetry": 0.26}, "C10": {"Vzz_1e21_V_per_m2": 0.79, "asymmetry": 0.09}, "C11": {"Vzz_1e21_V_per_m2": 3.4, "asymmetry": 0.35}, "H1": {"Vzz_1e21_V_per_m2": 2.9, "asymmetry": 0.03, "isotope": "2H", "quadrupole_coupling_size_MHz": 0.2, "highest_NQR_line_MHz": 0.152}, "H2": {"Vzz_1e21_V_per_m2": 2.8, "asymmetry": 0.01, "isotope": "2H", "quadrupole_coupling_size_MHz": 0.194, "highest_NQR_line_MHz": 0.146}, "H3": {"Vzz_1e21_V_per_m2": 2.62, "asymmetry": 0.09, "isotope": "2H", "quadrupole_coupling_size_MHz": 0.181, "highest_NQR_line_MHz": 0.14}, "H4": {"Vzz_1e21_V_per_m2": 2.83, "asymmetry": 0.02, "isotope": "2H", "quadrupole_coupling_size_MHz": 0.195, "highest_NQR_line_MHz": 0.148}, "H5": {"Vzz_1e21_V_per_m2": 2.82, "asymmetry": 0.01, "isotope": "2H", "quadrupole_coupling_size_MHz": 0.195, "highest_NQR_line_MHz": 0.147}, "H6": {"Vzz_1e21_V_per_m2": 2.56, "asymmetry": 0.08, "isotope": "2H", "quadrupole_coupling_size_MHz": 0.177, "highest_NQR_line_MHz": 0.136}, "H7": {"Vzz_1e21_V_per_m2": 2.83, "asymmetry": 0.04, "isotope": "2H", "quadrupole_coupling_size_MHz": 0.195, "highest_NQR_line_MHz": 0.149}, "H8": {"Vzz_1e21_V_per_m2": 2.82, "asymmetry": 0.02, "isotope": "2H", "quadrupole_coupling_size_MHz": 0.195, "highest_NQR_line_MHz": 0.147}, "H9": {"Vzz_1e21_V_per_m2": 2.64, "asymmetry": 0.07, "isotope": "2H", "quadrupole_coupling_size_MHz": 0.182, "highest_NQR_line_MHz": 0.14}, "H10": {"Vzz_1e21_V_per_m2": 2.85, "asymmetry": 0.04, "isotope": "2H", "quadrupole_coupling_size_MHz": 0.197, "highest_NQR_line_MHz": 0.15}, "H11": {"Vzz_1e21_V_per_m2": 2.82, "asymmetry": 0.02, "isotope": "2H", "quadrupole_coupling_size_MHz": 0.195, "highest_NQR_line_MHz": 0.147}, "H12": {"Vzz_1e21_V_per_m2": 2.72, "asymmetry": 0.08, "isotope": "2H", "quadrupole_coupling_size_MHz": 0.188, "highest_NQR_line_MHz": 0.144}, "H13": {"Vzz_1e21_V_per_m2": 2.89, "asymmetry": 0.01, "isotope": "2H", "quadrupole_coupling_size_MHz": 0.2, "highest_NQR_line_MHz": 0.15}, "H14": {"Vzz_1e21_V_per_m2": 2.8, "asymmetry": 0.03, "isotope": "2H", "quadrupole_coupling_size_MHz": 0.194, "highest_NQR_line_MHz": 0.147}, "H15": {"Vzz_1e21_V_per_m2": 2.66, "asymmetry": 0.08, "isotope": "2H", "quadrupole_coupling_size_MHz": 0.184, "highest_NQR_line_MHz": 0.142}, "O1": {"Vzz_1e21_V_per_m2": 11.7, "asymmetry": 0.05, "isotope": "17O", "quadrupole_coupling_size_MHz": 7.25, "highest_NQR_line_MHz": 2.17}, "O2": {"Vzz_1e21_V_per_m2": -22.1, "asymmetry": 0.66, "isotope": "17O", "quadrupole_coupling_size_MHz": 13.7, "highest_NQR_line_MHz": 3.84}, "O3": {"Vzz_1e21_V_per_m2": -22.3, "asymmetry": 0.64, "isotope": "17O", "quadrupole_coupling_size_MHz": 13.8, "highest_NQR_line_MHz": 3.88}, "O4": {"Vzz_1e21_V_per_m2": 12.0, "asymmetry": 0.11, "isotope": "17O", "quadrupole_coupling_size_MHz": 7.46, "highest_NQR_line_MHz": 2.23}, "N1": {"Vzz_1e21_V_per_m2": -6.04, "asymmetry": 0.05, "Vzz_axis": "at 87° to its shortest bond (to C)", "isotope": "14N", "quadrupole_coupling_size_MHz": 2.99, "highest_NQR_line_MHz": 2.28}, "N2": {"Vzz_1e21_V_per_m2": 6.52, "asymmetry": 0.55, "Vzz_axis": "at 42° to its shortest bond (to C)", "isotope": "14N", "quadrupole_coupling_size_MHz": 3.22, "highest_NQR_line_MHz": 2.86}, "N3": {"Vzz_1e21_V_per_m2": -2.39, "asymmetry": 0.04, "Vzz_axis": "at 62° to its shortest bond (to O)", "isotope": "14N", "quadrupole_coupling_size_MHz": 1.18, "highest_NQR_line_MHz": 0.899}, "S": {"Vzz_1e21_V_per_m2": 2.04, "asymmetry": 0.74, "isotope": "33S", "quadrupole_coupling_size_MHz": 3.42, "highest_NQR_line_MHz": 1.86}}}, "ground_state": {"method": "r²SCAN+rVV10", "program": "dft", "energy_above_hull_meV_per_atom": 306, "magnetic_order": "none"}, "notes_on_the_results": {"notes": ["By Löwdin's projections, N1's p orbital along the axis of Vzz holds 1.48 electrons, and the two across it 1.19 each on average; N2's p orbital along the axis of Vzz holds 1.15 electrons, and the two across it 1.50 each on average; N3's p orbital along the axis of Vzz holds 1.13 electrons, and the two across it 1.06 each on average. These counts move charge from anions to cations, so they compare only between sites with like neighbours, and to about 0.03 electron. In our tests such counts followed large changes of a gradient, but not always those of about 10%.", "Where the asymmetry is near 1, Vzz's sign and axis say little.", "The remaining notes are on the crystal's structure and ground state.", "Its volume ends 8% smaller than in the measured structure from which it began. The calculation leaves out thermal and zero-point expansion."]}, "run_times": {"this_property": ["r²SCAN+rVV10 single point with electric field gradients (68 atoms, 72 k-points): 28 s on 16 vCPUs (AMD EPYC).", "r²SCAN+rVV10 single point (68 atoms, 72 k-points): 56 s on 16 vCPUs (Intel Xeon).", "Together these used 22 vCPU-minutes."]}}